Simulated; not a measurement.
{"formula": "Ga3O3(PO4)", "space_group": "R3m", "property": "orbital make-up of the electronic states", "method": {"name": "r²SCAN, with Löwdin's projections of the states", "program": "our DFT code", "known_error": "In our tests on 61 crystals, our DFT code and VASP agreed within 0.05 eV on a centre and 1 point on a share nine times in ten, but another choice of orbitals often changes a share by 10 to 60% of itself, and typically moves a centre by 0.1 eV, or by 0.3 for an early metal's d and 0.7 for a metal's p."}, "notes": ["Our DFT code projects the states on free atoms' orbitals, made orthogonal by Löwdin's method, and our own script averages over energy, so counts and shares are approximate.", "A shell's centre is the mean energy of the middle 80% of its filled states, over all its element's atoms, and its marks are the means around their 10% and 90% points. Its count includes its share of the bonds, so a formally empty shell has one too.", "What a shell has below the lowest energy that is counted, as in the 2s bands of N, O and F, is left out, so its count can be short.", "Energies are from the valence-band top, and states are counted down to −12 eV, or −17 for Ga 4s. A shell may have gaps between its marks, so its centre is a mean and needn't be a level. Weight in a distant band can pull a mark far out, and the centre too.", "The shares of the highest filled and the lowest empty state are means over any states that are degenerate with them. Those within 0.3 eV can differ, since a flatter band nearby can outweigh that state.", "The rest of the states lies in shells that aren't named, such as most elements' outer s, or in no orbital, as between the atoms.", "The remaining notes are on the crystal's structure and ground state.", "The gap in r²SCAN is typically 20 to 30% too narrow, by our tests."], "values": {"filled_shells": {"Ga 4s": {"electrons_per_atom": 0.5, "centre_eV": -5.77, "lower_mark_eV": -8.3, "upper_mark_eV": -2.9}, "Ga 4p": {"electrons_per_atom": 0.7, "centre_eV": -3.63, "lower_mark_eV": -6.8, "upper_mark_eV": -1.6}, "P 3p": {"electrons_per_atom": 1.0, "centre_eV": -5.12, "lower_mark_eV": -6.7, "upper_mark_eV": -2.5}, "O 2p": {"electrons_per_atom": 5.0, "centre_eV": -2.44, "lower_mark_eV": -6.2, "upper_mark_eV": -0.3}}, "shares_within_0.3_eV_of_the_valence_band_top_percent": {"O 2p": 98, "Ga 4p": 1, "the rest": 2}, "shares_within_0.3_eV_of_the_conduction_band_bottom_percent": {"Ga 4s": 59, "O 2p": 4, "Ga 4p": 3, "the rest": 34}, "shares_of_the_highest_filled_state_percent": {"O 2p": 98, "Ga 4p": 1, "the rest": 1}, "shares_of_the_lowest_empty_state_percent": {"Ga 4s": 63, "O 2p": 1, "Ga 4p": 1, "the rest": 36}}, "structure": {"cell": {"a": 7.904, "c": 6.739}, "sites": [["Ga", "9b", 0.1299, 0.8701, 0], ["P", "3a", 0, 0, 0.5895], ["O", "3a", 0, 0, 0.8238], ["O", "9b", 0.207, 0.793, 0.772], ["O", "9b", 0.2265, 0.7735, 0.1966]], "relaxed_in": "r²SCAN", "starting_structure": "a measured one from the Crystallography Open Database"}, "ground_state": {"method": "r²SCAN", "program": "our DFT code", "energy_above_hull_meV_per_atom": 0, "magnetic_order": "none"}, "run_times": {"this_property": ["Our DFT code, r²SCAN single point with density of states (11 atoms, 5×5×5 k-mesh, 12×12×12 k-mesh for the density of states): 9 s on 16 vCPUs (AMD EPYC)."]}}